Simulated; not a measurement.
{"formula": "Y2ScMg3", "space_group": "P4/mmm", "property": "relaxed structure and formation energy", "method": {"name": "r²SCAN", "program": "dft", "known_error": "On alloys and other crystals with few anions or none in our tests, it missed measured formation enthalpies by 0.05 eV per atom and volumes by 1.5% on average. Its competing phases and elements may have used any of our builds. Put on one zero, their energies agreed within 0.13 meV per atom in nine of ten, but about one magnetic run in fifty ended in another state."}, "notes": ["A learned potential took the relaxation's first steps, and DFT finished it. No distortion of lower symmetry was looked for, except any that an order of spins or orbitals brings, so the crystal may be unstable against one.", "The hull is built from a list of measured and predicted phases of these elements, in the same method. Most of those were relaxed by a learned potential and then loosely by DFT, which in a few left the potential's cell as it was.", "In our tests the cohesive energies of 22 transition metals missed by 0.4 eV per atom on average, and a compound carries its elements' errors in proportion.", "The states at the Fermi level are averaged over about 0.1 eV.", "A label such as Mg1 counts that element's sites, in the structure's order.", "The formation energy is relative to hcp Y (ferromagnetic in r²SCAN, unlike the real metal; the moments lower that metal by about 40 meV per Y atom), hcp Sc (ferromagnetic in r²SCAN, unlike the real metal; the moments lower that metal by about 40 meV per Sc atom) and hcp Mg.", "Our list of phases has no other structure of this formula, so none was compared."], "caution": "Some of these results are doubtful; see the notes after them.", "values": {"formation_energy_eV_per_atom": -0.082, "energy_above_hull_meV_per_atom": 9, "cohesive_energy_eV_per_atom": 2.98, "band_gap_eV": 0.0, "states_at_fermi_level_per_eV_per_atom": 0.93, "unenhanced_sommerfeld_coefficient_mJ_per_K2_per_mol_of_atoms": 2.19, "density_g_per_cm3": 3.12, "volume_Å3_per_atom": 26.27, "magnetic_order": "ferromagnetic", "kind_of_order_is_decided_in_this_method": true, "net_moment_μB_per_formula_unit": 0.17, "dimensions_of_bonding": 3, "is_polar": false, "nearest_neighbours_Å": {"Sc–Mg": 3.15, "Y–Mg": 3.29}, "neighbours": {"Y": "8 Mg (4 at 3.29 and 4 at 3.30 Å), 1 Sc at 3.68 Å and 4 Y at 3.74 Å", "Sc": "8 Mg at 3.15 Å and 2 Y at 3.68 Å", "Mg1": "8 Y at 3.29 Å", "Mg2": "4 Sc at 3.15 Å, 4 Y at 3.30 Å and 1 Mg at 3.41 Å"}, "shortest_distances_of_other_pairs_Å": {"Sc–Sc": 3.74}, "lowest_mixture_of_other_formulas": [{"formula": "YMg2", "space_group": "P6_3/mmc", "share_of_atoms": 0.5, "formation_energy_eV_per_atom": -0.108, "structure_is_from": "the Materials Project"}, {"formula": "YMg", "space_group": "Pm-3m", "share_of_atoms": 0.333, "formation_energy_eV_per_atom": -0.112, "structure_is_from": "the Materials Project"}, {"formula": "Sc", "share_of_atoms": 0.167}], "energy_above_that_mixture_meV_per_atom": 9}, "structure": {"cell": {"a": 3.739, "c": 11.271}, "sites": [["Y", "2g", 0, 0, 0.3266], ["Sc", "1a", 0, 0, 0], ["Mg", "1d", 0.5, 0.5, 0.5], ["Mg", "2h", 0.5, 0.5, 0.1511]], "relaxed_in": "r²SCAN", "before_relaxation": {"source": "a calculated one from the Alexandria database", "space_group": "P4/mmm", "cell": {"a": 3.733, "c": 11.228}, "sites": [["Y", "2g", 0, 0, 0.3271], ["Sc", "1a", 0, 0, 0], ["Mg", "1d", 0.5, 0.5, 0.5], ["Mg", "2h", 0.5, 0.5, 0.1512]]}}, "notes_on_the_results": {"notes": ["The relaxed crystal is itself among the listed phases, one from Alexandria.", "DFT often gives a metal weak moments that the real one lacks, so this one's may not be real."]}, "run_times": {"relaxation_and_ground_state": ["The learned potential PET-MAD, first guess at the structure, which DFT may not use (6 atoms): 11 s on 4 vCPUs (AMD EPYC).", "r²SCAN single point, 8 runs: from 10 s (6 atoms, 288 k-points, light settings) to 93 s (6 atoms, 800 k-points, spin-polarised) on 4 vCPUs (AMD EPYC), summing to 4.1 min.", "r²SCAN single point, 4 runs (12 atoms, spin-polarised): from 11 s (144 k-points, light settings) to 34 s (400 k-points) on 16 vCPUs (AMD EPYC), summing to 90 s.", "r²SCAN relaxation (6 atoms, 256 k-points, spin-polarised, 3 steps): 12 s on 16 vCPUs (AMD EPYC).", "r²SCAN single point with band energies (6 atoms, 800 k-points, bands at 149 k-points, spin-polarised): 16 s on 16 vCPUs (AMD EPYC).", "Together these used 49 vCPU-minutes."]}}